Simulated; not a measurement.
{"formula": "MgCrTeO6", "space_group": "P-31c", "property": "relaxed structure and formation energy", "method": {"name": "r²SCAN", "program": "dft", "known_error": "On oxides and halides in our tests, it missed measured formation enthalpies by 0.07 eV per atom and volumes by 1% on average. Its competing phases and elements may have used any of our builds. Put on one zero, their energies agreed within 0.13 meV per atom in nine of ten, but about one magnetic run in fifty ended in another state."}, "notes": ["A learned potential took the relaxation's first steps, and DFT finished it. No distortion of lower symmetry was looked for, except any that an order of spins or orbitals brings, so the crystal may be unstable against one.", "The values with spin–orbit coupling rest on a further run, with no atom moved and the spins started along c. All the others leave it out.", "The hull is built from a list of measured and predicted phases of these elements, in the same method. Most of those were relaxed by a learned potential and then loosely by DFT, which in a few left the potential's cell as it was.", "In our tests the cohesive energies of 22 transition metals missed by 0.4 eV per atom on average, and a compound carries its elements' errors in proportion.", "The states at the Fermi level are averaged over about 0.1 eV.", "Our list of phases has no other structure of this formula, so none was compared.", "Without a U, r²SCAN can turn an insulating oxide or halide with moments into a metal.", "r²SCAN can give a metal moments that are too large, or that the real one lacks, and can choose the wrong order."], "caution": "Some of these results are doubtful; see the notes after them.", "structure": {"cell": {"a": 4.997, "c": 8.478}, "sites": [["Mg", "2c", "1/3", "2/3", 0.25], ["Cr", "2b", 0, 0, 0], ["Te", "2d", "2/3", "1/3", 0.25], ["O", "12i", 0.0172, 0.3364, 0.6255]], "relaxed_in": "r²SCAN", "before_relaxation": {"source": "a calculated one from the Alexandria database", "space_group": "P-31c", "cell": {"a": 5.122, "c": 8.59}, "sites": [["Mg", "2c", "1/3", "2/3", 0.25], ["Cr", "2b", 0, 0, 0], ["Te", "2d", "2/3", "1/3", 0.25], ["O", "12i", 0.0172, 0.3419, 0.6267]]}}, "values": {"formation_energy_eV_per_atom": -1.761, "energy_above_hull_meV_per_atom": 162, "cohesive_energy_eV_per_atom": 4.48, "band_gap_eV": 0.0, "states_at_fermi_level_per_eV_per_atom": 0.26, "unenhanced_sommerfeld_coefficient_mJ_per_K2_per_mol_of_atoms": 0.61, "density_g_per_cm3": 5.43, "volume_Å3_per_atom": 10.19, "magnetic_order": "ferromagnetic", "kind_of_order_is_decided_in_this_method": true, "net_moment_μB_per_formula_unit": 2.0, "formation_energy_with_spin_orbit_eV_per_atom": -1.753, "band_gap_with_spin_orbit_eV": 0.0, "states_at_fermi_level_with_spin_orbit_per_eV_per_atom": 0.26, "dimensions_of_bonding": 3, "is_polar": false, "nearest_neighbours_Å": {"Te–O": 1.93, "Cr–O": 1.95, "Mg–O": 2.04}, "neighbours": {"Mg": "6 O at 2.04 Å [MgO₆ octahedron, angles 84 to 96°]", "Cr": "6 O at 1.95 Å [CrO₆ octahedron, angles 87 to 93°]", "Te": "6 O at 1.93 Å [TeO₆ octahedron, angles 84 to 93°]", "O": "1 Te at 1.93 Å, 1 Cr at 1.95 Å and 1 Mg at 2.04 Å"}, "shortest_distances_of_other_pairs_Å": {"Mg–Cr": 3.58}, "lowest_mixture_of_other_formulas": [{"formula": "MgTeO4", "space_group": "P2/c", "share_of_atoms": 0.444, "formation_energy_eV_per_atom": -1.775, "structure_is_from": "the Materials Project"}, {"formula": "Cr2TeO6", "space_group": "P4_2/mnm", "share_of_atoms": 0.333, "formation_energy_eV_per_atom": -1.886}, {"formula": "MgCrO4", "space_group": "Cmcm", "share_of_atoms": 0.222, "formation_energy_eV_per_atom": -2.278, "structure_is_from": "the Materials Project"}], "energy_above_that_mixture_meV_per_atom": 162}, "notes_on_the_results": {"notes": ["Through its 6 O, Mg shares edges with 3 Te, and corners with 6 Cr. Through its 6 O, Cr shares corners with 6 Mg and 6 Te. Through its 6 O, Te shares edges with 3 Mg, and corners with 6 Cr.", "The formation energy is relative to hcp Mg, antiferromagnetic bcc Cr, trigonal Te and O₂ molecules.", "The Cr ions lie on a symmetry axis and, by a rough count from the net moment, may have their d level partly filled. Uniform strains that split it led to no clearly lower state, but no run started from a Jahn–Teller distortion that alternates from ion to ion. So r²SCAN could have missed a gap that needs such a distortion, or an order of the orbitals or charges.", "It has no gap, as the valence and conduction bands overlap, by at least 0.39 eV.", "With spin–orbit coupling it has no gap, as the valence and conduction bands, of both spins together, overlap by at least 0.38 eV. Without it there is none, as they overlap by at least 0.39 eV. The two overlaps come from different k-points, so a change in them needn't all be the coupling's."]}, "run_times": {"relaxation_and_ground_state": ["The learned potential PET-OMat, first guess at the structure, which DFT may not use (18 atoms): 10 s on 4 vCPUs (AMD EPYC).", "r²SCAN single point, 5 runs (18 atoms): from 10 s (196 k-points, light settings) to 19 s (192 k-points, spin-polarised, light settings) on 4 vCPUs (AMD EPYC), summing to 72 s.", "r²SCAN single point, 22 runs (spin-polarised): from 7 s (18 atoms, 196 k-points, light settings) to 2.8 min (72 atoms, 192 k-points) on 16 vCPUs (AMD EPYC), summing to 10 min.", "r²SCAN relaxation, 4 runs (spin-polarised): from 17 s (18 atoms, 320 k-points, 6 steps) to 2.3 min (72 atoms, 64 k-points, 5 steps) on 16 vCPUs (AMD EPYC), summing to 5.1 min.", "r²SCAN single point with band energies, 4 runs (18 atoms, 768 k-points, spin-polarised): from 20 s (bands at 22 k-points) to 56 s (bands at 474 k-points) on 16 vCPUs (AMD EPYC), summing to 2.0 min.", "r²SCAN single point with density of states (18 atoms, 144 k-points, 1,152-point k-mesh for the density of states, spin-polarised): 13 s on 16 vCPUs (AMD EPYC).", "r²SCAN+SOC single point with density of states (18 atoms, 144 k-points, 1,152-point k-mesh for the density of states): 40 s on 16 vCPUs (AMD EPYC).", "r²SCAN+SOC single point with band energies (18 atoms, 144 k-points, bands at 17 k-points): 18 s on 16 vCPUs (AMD EPYC).", "Together these used 5.0 vCPU-hours."]}}